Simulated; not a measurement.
{"material": "Ga on H-terminated diamond(111)", "family": "contacts to diamond", "design": {"semiconductor": "diamond", "face": "(111)", "contact": "Ga", "termination": "H"}, "name": "Ga on H-terminated diamond(111)", "semiconductor": "diamond", "semiconductor_face": "(111)", "contact": "Ga", "contact_structure": "α-gallium", "contact_space_group": "Cmce", "spin": "none, so any magnetic order is left out", "terminating_element": "H", "segregated_element": null, "method": "Periodic cells of alternating semiconductor and contact, each with two interfaces and its own orientation of the contact, which takes the strain. The learned potential PET-MAD chose each cell's endings and arrangement. Our DFT code then relaxed all but the semiconductor's middle in r²SCAN (PAW, 480 eV). A barrier joins r²SCAN's Fermi level to the bulk's HSE06 band edges through the electrostatic potential in that middle, with spin–orbit coupling in the valence edge. It and the interface energy are means of the cell's two interfaces. The interface energy is against the bulk semiconductor and the strained contact, whose strain energy is the learned potential's, at the chemical potentials given, which are in the middle of any range that is left free, and against the pure element for any added atoms. That with no reservoir has each cell at the potentials that favour it least, of those that the two crystals allow. A relaxation has settled once its forces are under 0.12 eV/Å and the next step promises under 0.03 eV, or once they are under 0.35 eV/Å and two steps have gained under 0.03 eV.", "check_against_measurements": {"summary": "This method failed its comparison with measurements on such contacts. Against published hole barriers of 38 contacts on bare or terminated diamond, it was 0.62 eV off (root mean square), and 0.31 eV too high on average. The difference between two contacts or terminations was 0.66 eV off, which ties with the 0.67 eV of predicting none. Compounds and interface energies are unchecked. That comparison came before terminated faces were made to keep their order, and a rerun of most of those cases was no better. The calculated gap is 5.30 eV, against a measured 5.47 (as quoted by Baumann and Nemanich, Journal of Applied Physics 83, 2072, 1998). So these values are this method's, and aren't known to be a real contact's.", "properties": {}}, "notes": ["the interface energy includes the added atoms' binding, against their own gas or crystal, so it can be negative", "every interface is clean and at 0 K; the search lets the outer 3 to 4 Å of each crystal mix, which for a reactive metal can take up most or all of the contact, as that may be only 11 Å thick", "the search is short and can miss the lowest arrangement, and the barriers have no image lowering or band bending", "the k-mesh is shifted to leave out the zone's centre, so states at a band's very edge aren't sampled; a negative barrier means that the Fermi level lies in the band, and its size is rough", "VASP supplied the band edges' small steps from the k-mesh to the true extrema, and the spin–orbit shift", "each face has one terminating atom for each of its outer atoms, and the search favoured arrangements that keep that layer on it under the contact"], "caution": "Some of these results are doubtful; see the notes after them.", "electron_barrier_eV": 4.82, "hole_barrier_eV": 0.47, "hse06_band_gap_eV": 5.3, "interface_energy_J_per_m2": -0.26, "interface_energy_with_no_reservoir_J_per_m2": -0.26, "values_are": "means over the cells", "cells_without_a_result": 0, "barrier_standard_error_eV": 0.07, "barrier_standard_error_is": "from the 0.14 eV by which such a contact's cells usually scatter", "chemical_potentials_against_the_elements_eV": {"C": 0.0, "Ga": 0.0}, "cells": [{"contact_face": "(100)", "contact_strains_percent": [-0.6, -3.6], "area_angstrom2": 32.9, "formula": "C108H12Ga24", "electron_barrier_eV": 4.85, "hole_barrier_eV": 0.45, "interface_energy_J_per_m2": -0.31, "k_mesh": [6, 4, 1], "largest_force_eV_per_angstrom": 0.102, "relaxation_settled": true, "thickest_mixed_layer_angstrom": 0.0, "contact_atoms": 24, "contact_atoms_over_3.6_angstrom_from_the_semiconductors": 24, "structure_from_the_learned_potential": {"lattice_angstrom": [[0.0, 4.361, 0.0], [-7.553, 0.0, 0.0], [-3.196, 1.604, 37.218]], "species": ["Ga", "Ga", "Ga", "Ga", "Ga", "Ga", "Ga", "Ga", "H", "H", "H", "H", "H", "H", "C", "C", "C", "C", "C", "C", "C", "C", "C", "C", "C", "C", "C", "C", "C", "C", "C", "C", "C", "C", "C", "C", "C", "C", "C", "C", "C", "C", "C", "C", "C", "C", "C", "C", "C", "C", "C", "C", "C", "C", "C", "C", "C", "C", "C", "C", "C", "C", "C", "C", "C", "C", "C", "C", "C", "C", "C", "C", "C", "C", "C", "C", "C", "C", "C", "C", "C", "C", "C", "C", "C", "C", "C", "C", "C", "C", "C", "C", "C", "C", "C", "C", "C", "C", "C", "C", "C", "C", "C", "C", "C", "C", "C", "C", "C", "C", "C", "C", "C", "C", "C", "C", "C", "C", "C", "C", "C", "C", "H", "H", "H", "H", "H", "H", "Ga", "Ga", "Ga", "Ga", "Ga", "Ga", "Ga", "Ga", "Ga", "Ga", "Ga", "Ga", "Ga", "Ga", "Ga", "Ga"], "cartesian_positions_angstrom": [[-1.874, 1.942, -15.299], [-5.651, 3.774, -15.255], [-0.605, 4.135, -14.949], [-4.364, 1.577, -14.966], [-4.34, 4.043, -12.792], [-0.568, 1.716, -12.812], [-6.811, 3.866, -12.735], [-3.036, 1.894, -12.746], [-5.036, 2.907, -9.552], [-7.549, 2.908, -9.549], [-2.516, 2.902, -9.548], [-6.292, 0.727, -9.552], [-1.251, 0.728, -9.559], [-3.776, 0.726, -9.549], [-5.036, 2.907, -8.451], [-7.548, 2.91, -8.45], [-2.516, 2.902, -8.448], [-1.256, 0.724, -8.458], [-6.295, 0.73, -8.451], [-3.775, 0.724, -8.449], [-2.514, 1.449, -7.964], [-1.257, 3.632, -7.97], [-6.29, 3.639, -7.962], [-0.003, 1.456, -7.969], [-3.776, 3.63, -7.967], [-5.032, 1.452, -7.966], [-2.52, 1.452, -6.419], [-1.257, 3.633, -6.425], [-6.296, 3.636, -6.417], [-7.556, 1.456, -6.424], [-3.779, 3.631, -6.421], [-5.04, 1.448, -6.42], [-3.781, 2.178, -5.905], [-5.036, 4.358, -5.902], [-1.261, 2.181, -5.906], [-7.555, 4.365, -5.907], [-6.296, 2.181, -5.904], [-2.517, 4.357, -5.906], [-1.259, 2.184, -4.367], [-7.552, 0.001, -4.367], [-3.776, 2.181, -4.364], [-5.031, 4.357, -4.362], [-2.516, -0.0, -4.365], [-6.297, 2.18, -4.362], [-3.774, 0.728, -3.851], [-5.036, 2.903, -3.852], [-1.258, 0.731, -3.852], [-2.518, 2.906, -3.852], [-6.291, 0.725, -3.852], [-7.555, 2.909, -3.852], [-3.777, 0.727, -2.313], [-5.036, 2.907, -2.313], [-1.259, 0.727, -2.313], [-2.518, 2.907, -2.313], [-6.294, 0.727, -2.313], [-7.553, 2.907, -2.313], [-2.518, 1.454, -1.799], [-3.777, 3.634, -1.799], [0.0, 1.454, -1.799], [-1.259, 3.634, -1.799], [-5.036, 1.454, -1.799], [-6.294, 3.634, -1.799], [-2.518, 1.454, -0.257], [-3.777, 3.634, -0.257], [0.0, 1.454, -0.257], [-1.259, 3.634, -0.257], [-5.036, 1.454, -0.257], [-6.294, 3.634, -0.257], [-1.259, 2.18, 0.257], [-2.518, 4.361, 0.257], [-6.294, 2.18, 0.257], [0.0, 4.361, 0.257], [-3.777, 2.18, 0.257], [-5.036, 4.361, 0.257], [-1.259, 2.18, 1.799], [-2.518, 4.361, 1.799], [-6.294, 2.18, 1.799], [0.0, 4.361, 1.799], [-3.777, 2.18, 1.799], [-5.036, 4.361, 1.799], [0.0, 2.907, 2.313], [-1.259, 0.727, 2.313], [-5.036, 2.907, 2.313], [-6.294, 0.727, 2.313], [-2.518, 2.907, 2.313], [-3.777, 0.727, 2.313], [0.0, 2.91, 3.85], [-1.259, 0.725, 3.852], [-5.038, 2.908, 3.851], [-6.296, 0.73, 3.85], [-2.518, 2.906, 3.852], [-3.776, 0.728, 3.853], [-0.002, 1.456, 4.36], [-2.516, 1.453, 4.366], [-6.295, 3.638, 4.363], [-1.26, 3.632, 4.366], [-5.037, 1.454, 4.363], [-3.778, 3.633, 4.364], [-2.516, 1.454, 5.906], [-0.0, 1.451, 5.9], [-5.04, 1.448, 5.904], [-1.261, 3.633, 5.907], [-6.292, 3.633, 5.903], [-3.773, 3.627, 5.905], [-5.031, 4.355, 6.42], [-3.779, 2.173, 6.418], [-6.296, 2.179, 6.419], [-1.256, 2.179, 6.419], [-2.519, 0.0, 6.419], [-7.552, -0.002, 6.418], [-5.037, -0.001, 7.964], [-6.293, 2.183, 7.963], [-3.776, 2.174, 7.964], [-1.259, 2.19, 7.965], [-2.516, 4.358, 7.964], [-7.557, 4.366, 7.963], [-5.032, 2.906, 8.446], [-6.295, 0.728, 8.445], [-1.263, 0.735, 8.447], [-3.776, 0.721, 8.45], [0.002, 2.912, 8.446], [-2.523, 2.906, 8.452], [-5.033, 2.908, 9.545], [-6.293, 0.729, 9.545], [-1.263, 0.737, 9.548], [-3.78, 0.72, 9.55], [0.006, 2.91, 9.546], [-2.522, 2.907, 9.554], [-6.18, 1.759, 12.633], [-5.021, 3.939, 12.636], [-1.112, 2.078, 12.999], [-2.534, 4.253, 12.994], [-6.271, 3.039, 15.005], [-4.903, 0.852, 15.008], [-2.534, 1.512, 15.256], [-1.09, 3.704, 15.271], [-6.32, 1.624, 17.305], [-2.606, 3.002, 17.459], [-4.937, 3.828, 17.389], [-1.096, 0.802, 17.522], [-2.584, 1.588, 19.722], [-6.345, 3.005, 19.645], [-1.181, 3.712, 19.812], [-4.977, 0.878, 19.763]]}, "structure_relaxed_in_r2scan": {"lattice_angstrom": [[0.0, 4.361, 0.0], [-7.553, 0.0, 0.0], [-3.196, 1.507, 37.231]], "species": ["Ga", "Ga", "Ga", "Ga", "Ga", "Ga", "Ga", "Ga", "H", "H", "H", "H", "H", "H", "C", "C", "C", "C", "C", "C", "C", "C", "C", "C", "C", "C", "C", "C", "C", "C", "C", "C", "C", "C", "C", "C", "C", "C", "C", "C", "C", "C", "C", "C", "C", "C", "C", "C", "C", "C", "C", "C", "C", "C", "C", "C", "C", "C", "C", "C", "C", "C", "C", "C", "C", "C", "C", "C", "C", "C", "C", "C", "C", "C", "C", "C", "C", "C", "C", "C", "C", "C", "C", "C", "C", "C", "C", "C", "C", "C", "C", "C", "C", "C", "C", "C", "C", "C", "C", "C", "C", "C", "C", "C", "C", "C", "C", "C", "C", "C", "C", "C", "C", "C", "C", "C", "C", "C", "C", "C", "C", "C", "H", "H", "H", "H", "H", "H", "Ga", "Ga", "Ga", "Ga", "Ga", "Ga", "Ga", "Ga", "Ga", "Ga", "Ga", "Ga", "Ga", "Ga", "Ga", "Ga"], "cartesian_positions_angstrom": [[-1.845, 1.884, -15.244], [-5.62, 3.958, -15.22], [-0.591, 4.069, -14.851], [-4.356, 1.766, -14.855], [-4.372, 3.899, -12.76], [-0.568, 1.702, -12.687], [-6.842, 3.874, -12.635], [-3.03, 1.729, -12.645], [-5.032, 2.907, -9.568], [-7.558, 2.91, -9.566], [-2.518, 2.903, -9.565], [-6.295, 0.732, -9.568], [-1.268, 0.726, -9.564], [-3.773, 0.726, -9.568], [-5.036, 2.907, -8.464], [-7.556, 2.908, -8.462], [-2.519, 2.906, -8.461], [-1.26, 0.728, -8.461], [-6.295, 0.728, -8.464], [-3.777, 0.727, -8.464], [-2.52, 1.453, -7.974], [-1.261, 3.635, -7.974], [-6.295, 3.635, -7.976], [-0.001, 1.454, -7.975], [-3.778, 3.635, -7.975], [-5.035, 1.453, -7.975], [-2.518, 1.454, -6.423], [-1.262, 3.634, -6.426], [-6.295, 3.635, -6.428], [-7.554, 1.453, -6.426], [-3.776, 3.634, -6.426], [-5.036, 1.455, -6.426], [-3.777, 2.182, -5.911], [-5.036, 4.362, -5.911], [-1.258, 2.182, -5.913], [-7.554, 4.36, -5.913], [-6.295, 2.182, -5.913], [-2.518, 4.361, -5.91], [-1.26, 2.182, -4.37], [-7.554, -0.001, -4.369], [-3.777, 2.181, -4.368], [-5.036, 4.361, -4.366], [-2.519, -0.0, -4.368], [-6.294, 2.181, -4.37], [-3.777, 0.727, -3.853], [-5.036, 2.907, -3.854], [-1.259, 0.728, -3.854], [-2.518, 2.907, -3.854], [-6.296, 0.728, -3.854], [-7.553, 2.907, -3.854], [-3.777, 0.727, -2.313], [-5.036, 2.907, -2.313], [-1.259, 0.727, -2.313], [-2.518, 2.907, -2.313], [-6.294, 0.727, -2.313], [-7.553, 2.907, -2.313], [-2.518, 1.454, -1.799], [-3.777, 3.634, -1.799], [0.0, 1.454, -1.799], [-1.259, 3.634, -1.799], [-5.036, 1.454, -1.799], [-6.294, 3.634, -1.799], [-2.518, 1.454, -0.257], [-3.777, 3.634, -0.257], [0.0, 1.454, -0.257], [-1.259, 3.634, -0.257], [-5.036, 1.454, -0.257], [-6.294, 3.634, -0.257], [-1.259, 2.18, 0.257], [-2.518, 4.361, 0.257], [-6.294, 2.18, 0.257], [0.0, 4.361, 0.257], [-3.777, 2.18, 0.257], [-5.036, 4.361, 0.257], [-1.259, 2.18, 1.799], [-2.518, 4.361, 1.799], [-6.294, 2.18, 1.799], [0.0, 4.361, 1.799], [-3.777, 2.18, 1.799], [-5.036, 4.361, 1.799], [0.0, 2.907, 2.313], [-1.259, 0.727, 2.313], [-5.036, 2.907, 2.313], [-6.294, 0.727, 2.313], [-2.518, 2.907, 2.313], [-3.777, 0.727, 2.313], [-0.001, 2.906, 3.852], [-1.258, 0.727, 3.854], [-5.036, 2.906, 3.853], [-6.295, 0.727, 3.853], [-2.516, 2.907, 3.854], [-3.778, 0.727, 3.855], [0.001, 1.454, 4.367], [-2.517, 1.453, 4.368], [-6.296, 3.634, 4.366], [-1.258, 3.634, 4.369], [-5.038, 1.454, 4.368], [-3.776, 3.632, 4.368], [-2.518, 1.452, 5.911], [0.001, 1.454, 5.91], [-5.035, 1.452, 5.911], [-1.259, 3.633, 5.912], [-6.295, 3.634, 5.91], [-3.775, 3.633, 5.912], [-5.035, 4.359, 6.425], [-3.776, 2.179, 6.425], [-6.293, 2.18, 6.423], [-1.259, 2.18, 6.423], [-2.516, -0.001, 6.426], [-7.554, 0.001, 6.424], [-5.035, 0.0, 7.973], [-6.294, 2.179, 7.972], [-3.777, 2.178, 7.973], [-1.258, 2.182, 7.972], [-2.517, 4.359, 7.973], [-7.554, 4.36, 7.972], [-5.035, 2.907, 8.457], [-6.294, 0.725, 8.461], [-1.259, 0.728, 8.459], [-3.775, 0.725, 8.463], [0.001, 2.907, 8.46], [-2.518, 2.906, 8.46], [-5.04, 2.906, 9.56], [-6.295, 0.726, 9.565], [-1.256, 0.728, 9.562], [-3.778, 0.727, 9.566], [0.002, 2.906, 9.563], [-2.515, 2.902, 9.564], [-6.249, 1.814, 12.614], [-5.072, 3.975, 12.583], [-1.19, 1.771, 12.748], [-2.573, 3.98, 12.732], [-6.244, 3.139, 15.057], [-4.903, 0.945, 14.994], [-2.523, 1.545, 15.145], [-1.078, 3.749, 15.062], [-6.345, 1.708, 17.393], [-2.564, 3.011, 17.402], [-4.899, 3.898, 17.42], [-1.122, 0.81, 17.466], [-2.522, 1.594, 19.742], [-6.317, 3.123, 19.681], [-1.168, 3.73, 19.875], [-4.921, 0.968, 19.914]]}}, {"contact_face": "(001)", "contact_strains_percent": [-0.6, -2.4], "area_angstrom2": 32.9, "formula": "C132H12Ga28", "electron_barrier_eV": 4.8, "hole_barrier_eV": 0.5, "interface_energy_J_per_m2": -0.18, "k_mesh": [6, 4, 1], "largest_force_eV_per_angstrom": 0.187, "relaxation_settled": true, "thickest_mixed_layer_angstrom": 0.0, "contact_atoms": 28, "contact_atoms_over_3.6_angstrom_from_the_semiconductors": 28, "structure_from_the_learned_potential": {"lattice_angstrom": [[0.0, 4.361, 0.0], [-7.553, 0.0, 0.0], [-1.463, 2.408, 43.762]], "species": ["Ga", "Ga", "Ga", "Ga", "Ga", "Ga", "Ga", "Ga", "H", "H", "H", "H", "H", "H", "C", "C", "C", "C", "C", "C", "C", "C", "C", "C", "C", "C", "C", "C", "C", "C", "C", "C", "C", "C", "C", "C", "C", "C", "C", "C", "C", "C", "C", "C", "C", "C", "C", "C", "C", "C", "C", "C", "C", "C", "C", "C", "C", "C", "C", "C", "C", "C", "C", "C", "C", "C", "C", "C", "C", "C", "C", "C", "C", "C", "C", "C", "C", "C", "C", "C", "C", "C", "C", "C", "C", "C", "C", "C", "C", "C", "C", "C", "C", "C", "C", "C", "C", "C", "C", "C", "C", "C", "C", "C", "C", "C", "C", "C", "C", "C", "C", "C", "C", "C", "C", "C", "C", "C", "C", "C", "C", "C", "C", "C", "C", "C", "C", "C", "C", "C", "C", "C", "C", "C", "C", "C", "C", "C", "C", "C", "C", "C", "C", "C", "C", "C", "H", "H", "H", "H", "H", "H", "Ga", "Ga", "Ga", "Ga", "Ga", "Ga", "Ga", "Ga", "Ga", "Ga", "Ga", "Ga", "Ga", "Ga", "Ga", "Ga", "Ga", "Ga", "Ga", "Ga"], "cartesian_positions_angstrom": [[-3.846, 2.906, -17.221], [-1.456, 1.869, -17.107], [-5.237, 0.788, -17.305], [-7.53, 4.06, -17.151], [-5.056, 2.244, -14.854], [-2.558, 2.496, -14.802], [-6.255, 0.057, -14.846], [-1.248, 0.275, -14.838], [-6.29, 2.179, -11.599], [-5.048, -0.004, -11.606], [-2.523, 0.007, -11.588], [-1.252, 2.188, -11.593], [-3.796, 2.176, -11.594], [-7.535, 4.361, -11.591], [-6.294, 2.18, -10.499], [-5.039, -0.002, -10.506], [-3.784, 2.175, -10.494], [-2.521, -0.005, -10.488], [-1.258, 2.186, -10.493], [-7.552, 4.361, -10.492], [-5.037, 2.908, -10.014], [-3.782, 0.721, -10.012], [-7.55, 2.907, -10.015], [-2.524, 2.899, -10.009], [-6.293, 0.728, -10.014], [-1.259, 0.728, -10.013], [-5.037, 2.906, -8.466], [-3.782, 0.724, -8.466], [-7.551, 2.908, -8.469], [-6.292, 0.73, -8.464], [-2.518, 2.9, -8.467], [-1.257, 0.723, -8.468], [-5.034, 1.456, -7.951], [-3.775, 3.63, -7.952], [-7.554, 1.455, -7.958], [-1.261, 3.629, -7.952], [-6.293, 3.637, -7.961], [-2.518, 1.445, -7.95], [-5.036, 1.46, -6.413], [-6.289, 3.642, -6.422], [-7.552, 1.452, -6.42], [-1.26, 3.626, -6.412], [-3.775, 3.63, -6.413], [-2.511, 1.446, -6.41], [-6.297, 2.187, -5.905], [-5.03, 0.004, -5.903], [-2.516, -0.006, -5.898], [-7.554, 4.357, -5.905], [-1.254, 2.175, -5.893], [-3.769, 2.176, -5.9], [-7.555, -0.004, -4.364], [-5.032, -0.004, -4.364], [-1.258, 2.183, -4.352], [-6.289, 2.175, -4.366], [-2.522, 4.362, -4.359], [-3.775, 2.184, -4.36], [-3.779, 0.732, -3.85], [-5.037, 2.905, -3.848], [-1.26, 0.726, -3.85], [-2.518, 2.91, -3.848], [-6.293, 0.72, -3.85], [-7.543, 2.903, -3.85], [-3.777, 0.727, -2.313], [-5.036, 2.907, -2.313], [-1.259, 0.727, -2.313], [-2.518, 2.907, -2.313], [-6.294, 0.727, -2.313], [-7.553, 2.907, -2.313], [-2.518, 1.454, -1.799], [-3.777, 3.634, -1.799], [0.0, 1.454, -1.799], [-1.259, 3.634, -1.799], [-5.036, 1.454, -1.799], [-6.294, 3.634, -1.799], [-2.518, 1.454, -0.257], [-3.777, 3.634, -0.257], [0.0, 1.454, -0.257], [-1.259, 3.634, -0.257], [-5.036, 1.454, -0.257], [-6.294, 3.634, -0.257], [-1.259, 2.18, 0.257], [-2.518, 4.361, 0.257], [-6.294, 2.18, 0.257], [0.0, 4.361, 0.257], [-3.777, 2.18, 0.257], [-5.036, 4.361, 0.257], [-1.259, 2.18, 1.799], [-2.518, 4.361, 1.799], [-6.294, 2.18, 1.799], [0.0, 4.361, 1.799], [-3.777, 2.18, 1.799], [-5.036, 4.361, 1.799], [0.0, 2.907, 2.313], [-1.259, 0.727, 2.313], [-5.036, 2.907, 2.313], [-6.294, 0.727, 2.313], [-2.518, 2.907, 2.313], [-3.777, 0.727, 2.313], [-0.004, 2.899, 3.85], [-1.266, 0.719, 3.854], [-5.043, 2.905, 3.844], [-6.297, 0.72, 3.854], [-2.526, 2.904, 3.846], [-3.78, 0.728, 3.848], [-3.784, 3.633, 4.361], [-5.038, 1.454, 4.364], [-2.523, 1.453, 4.365], [-6.299, 3.627, 4.371], [-1.265, 3.624, 4.363], [-0.005, 1.445, 4.361], [-3.78, 3.627, 5.901], [-5.043, 1.446, 5.905], [-2.525, 1.449, 5.905], [-7.561, 1.443, 5.902], [-1.271, 3.627, 5.903], [-6.302, 3.628, 5.911], [-1.264, 2.174, 6.42], [-6.302, 2.172, 6.419], [-2.526, -0.004, 6.42], [-3.785, 2.176, 6.416], [-5.038, -0.009, 6.418], [-7.565, -0.011, 6.422], [-6.303, 2.178, 7.957], [-7.562, -0.005, 7.962], [-1.267, 2.176, 7.959], [-2.526, -0.007, 7.961], [-5.045, -0.006, 7.958], [-3.784, 2.176, 7.953], [-7.562, 2.902, 8.475], [-6.302, 0.725, 8.471], [-5.042, 2.901, 8.472], [-1.268, 0.722, 8.473], [-3.786, 0.723, 8.469], [-2.526, 2.9, 8.475], [-6.303, 0.724, 10.018], [-7.564, 2.904, 10.02], [-5.043, 2.912, 10.017], [-1.268, 0.721, 10.02], [-3.79, 0.726, 10.017], [-2.531, 2.91, 10.02], [-3.786, 3.636, 10.506], [-6.305, 3.631, 10.501], [-5.047, 1.458, 10.501], [-7.563, 1.45, 10.504], [-2.528, 1.454, 10.496], [-1.269, 3.629, 10.507], [-3.786, 3.645, 11.606], [-6.3, 3.635, 11.6], [-5.05, 1.456, 11.601], [-7.565, 1.45, 11.604], [-2.524, 1.455, 11.596], [-1.27, 3.628, 11.608], [-5.577, 2.362, 14.733], [-3.092, 2.66, 14.808], [-1.94, 0.48, 14.912], [-6.918, 0.229, 14.877], [-4.243, 1.833, 17.14], [-6.656, 2.806, 17.061], [-0.61, 0.631, 17.195], [-2.916, 3.952, 17.363], [-0.737, 2.652, 19.07], [-4.422, 0.504, 19.423], [-5.632, 2.754, 19.556], [-1.869, 0.521, 19.853], [-7.419, 3.78, 21.41], [-3.602, 1.46, 21.866], [-6.195, 1.506, 21.911], [-2.301, 3.52, 22.285], [-0.248, 2.487, 23.94], [-3.996, 0.122, 24.203], [-5.234, 2.381, 24.313], [-1.37, 0.323, 24.594]]}, "structure_relaxed_in_r2scan": {"lattice_angstrom": [[0.0, 4.361, 0.0], [-7.553, 0.0, 0.0], [-1.972, 2.723, 43.476]], "species": ["Ga", "Ga", "Ga", "Ga", "Ga", "Ga", "Ga", "Ga", "H", "H", "H", "H", "H", "H", "C", "C", "C", "C", "C", "C", "C", "C", "C", "C", "C", "C", "C", "C", "C", "C", "C", "C", "C", "C", "C", "C", "C", "C", "C", "C", "C", "C", "C", "C", "C", "C", "C", "C", "C", "C", "C", "C", "C", "C", "C", "C", "C", "C", "C", "C", "C", "C", "C", "C", "C", "C", "C", "C", "C", "C", "C", "C", "C", "C", "C", "C", "C", "C", "C", "C", "C", "C", "C", "C", "C", "C", "C", "C", "C", "C", "C", "C", "C", "C", "C", "C", "C", "C", "C", "C", "C", "C", "C", "C", "C", "C", "C", "C", "C", "C", "C", "C", "C", "C", "C", "C", "C", "C", "C", "C", "C", "C", "C", "C", "C", "C", "C", "C", "C", "C", "C", "C", "C", "C", "C", "C", "C", "C", "C", "C", "C", "C", "C", "C", "C", "C", "H", "H", "H", "H", "H", "H", "Ga", "Ga", "Ga", "Ga", "Ga", "Ga", "Ga", "Ga", "Ga", "Ga", "Ga", "Ga", "Ga", "Ga", "Ga", "Ga", "Ga", "Ga", "Ga", "Ga"], "cartesian_positions_angstrom": [[-4.074, 3.086, -16.891], [-1.607, 2.216, -17.025], [-5.321, 1.0, -17.355], [-7.67, 4.373, -17.198], [-5.08, 2.092, -14.626], [-2.577, 2.303, -14.581], [-6.19, -0.073, -14.958], [-1.257, 0.082, -14.848], [-6.298, 2.185, -11.615], [-5.03, -0.002, -11.618], [-2.518, -0.0, -11.618], [-1.263, 2.184, -11.617], [-3.771, 2.184, -11.62], [-7.559, 4.357, -11.619], [-6.296, 2.181, -10.512], [-5.035, -0.001, -10.515], [-3.776, 2.182, -10.516], [-2.519, 0.0, -10.515], [-1.26, 2.182, -10.514], [-7.556, 4.358, -10.516], [-5.035, 2.906, -10.029], [-3.777, 0.728, -10.029], [-7.554, 2.907, -10.028], [-2.519, 2.908, -10.028], [-6.296, 0.725, -10.03], [-1.26, 0.727, -10.028], [-5.037, 2.903, -8.48], [-3.777, 0.727, -8.481], [-7.553, 2.909, -8.478], [-6.295, 0.725, -8.481], [-2.517, 2.912, -8.479], [-1.261, 0.728, -8.477], [-5.036, 1.45, -7.968], [-3.78, 3.633, -7.966], [-7.553, 1.454, -7.967], [-1.258, 3.636, -7.966], [-6.292, 3.633, -7.968], [-2.521, 1.458, -7.968], [-5.036, 1.45, -6.426], [-6.298, 3.632, -6.425], [-7.553, 1.456, -6.425], [-1.261, 3.637, -6.425], [-3.777, 3.633, -6.423], [-2.515, 1.453, -6.425], [-6.294, 2.179, -5.907], [-5.037, -0.005, -5.91], [-2.52, 0.0, -5.911], [-7.556, 4.363, -5.911], [-1.258, 2.184, -5.91], [-3.776, 2.18, -5.912], [-7.555, 0.0, -4.368], [-5.034, -0.002, -4.367], [-1.26, 2.182, -4.367], [-6.294, 2.179, -4.366], [-2.517, 4.364, -4.369], [-3.775, 2.181, -4.369], [-3.776, 0.728, -3.855], [-5.036, 2.905, -3.854], [-1.26, 0.729, -3.855], [-2.518, 2.912, -3.856], [-6.294, 0.725, -3.854], [-7.552, 2.906, -3.854], [-3.777, 0.727, -2.313], [-5.036, 2.907, -2.313], [-1.259, 0.727, -2.313], [-2.518, 2.907, -2.313], [-6.294, 0.727, -2.313], [-7.553, 2.907, -2.313], [-2.518, 1.454, -1.799], [-3.777, 3.634, -1.799], [0.0, 1.454, -1.799], [-1.259, 3.634, -1.799], [-5.036, 1.454, -1.799], [-6.294, 3.634, -1.799], [-2.518, 1.454, -0.257], [-3.777, 3.634, -0.257], [0.0, 1.454, -0.257], [-1.259, 3.634, -0.257], [-5.036, 1.454, -0.257], [-6.294, 3.634, -0.257], [-1.259, 2.18, 0.257], [-2.518, 4.361, 0.257], [-6.294, 2.18, 0.257], [0.0, 4.361, 0.257], [-3.777, 2.18, 0.257], [-5.036, 4.361, 0.257], [-1.259, 2.18, 1.799], [-2.518, 4.361, 1.799], [-6.294, 2.18, 1.799], [0.0, 4.361, 1.799], [-3.777, 2.18, 1.799], [-5.036, 4.361, 1.799], [0.0, 2.907, 2.313], [-1.259, 0.727, 2.313], [-5.036, 2.907, 2.313], [-6.294, 0.727, 2.313], [-2.518, 2.907, 2.313], [-3.777, 0.727, 2.313], [0.001, 2.908, 3.854], [-1.259, 0.727, 3.855], [-5.036, 2.907, 3.854], [-6.294, 0.727, 3.855], [-2.518, 2.906, 3.854], [-3.777, 0.724, 3.856], [-3.776, 3.632, 4.369], [-5.035, 1.453, 4.369], [-2.518, 1.453, 4.368], [-6.293, 3.635, 4.368], [-1.259, 3.634, 4.368], [-0.0, 1.454, 4.367], [-3.772, 3.632, 5.912], [-5.031, 1.454, 5.913], [-2.512, 1.454, 5.91], [-7.549, 1.456, 5.91], [-1.255, 3.636, 5.91], [-6.29, 3.635, 5.908], [-1.255, 2.183, 6.426], [-6.29, 2.182, 6.425], [-2.514, 0.001, 6.426], [-3.771, 2.178, 6.425], [-5.031, -0.001, 6.426], [-7.548, 0.001, 6.424], [-6.292, 2.18, 7.967], [-7.553, 0.001, 7.966], [-1.257, 2.182, 7.968], [-2.516, -0.004, 7.968], [-5.032, -0.001, 7.967], [-3.777, 2.18, 7.967], [-7.551, 2.908, 8.479], [-6.292, 0.726, 8.479], [-5.035, 2.908, 8.481], [-1.259, 0.728, 8.478], [-3.774, 0.726, 8.478], [-2.517, 2.904, 8.48], [-6.292, 0.728, 10.029], [-7.551, 2.907, 10.029], [-5.031, 2.907, 10.03], [-1.254, 0.728, 10.029], [-3.773, 0.725, 10.028], [-2.513, 2.908, 10.028], [-3.772, 3.632, 10.516], [-6.291, 3.634, 10.513], [-5.032, 1.454, 10.516], [-7.549, 1.455, 10.518], [-2.514, 1.455, 10.514], [-1.255, 3.634, 10.518], [-3.772, 3.634, 11.62], [-6.291, 3.637, 11.617], [-5.035, 1.451, 11.62], [-7.549, 1.455, 11.622], [-2.509, 1.455, 11.618], [-1.254, 3.634, 11.621], [-5.4, 2.458, 14.594], [-2.899, 2.638, 14.645], [-1.787, 0.441, 14.982], [-6.728, 0.318, 14.854], [-3.885, 1.638, 16.916], [-6.356, 2.481, 17.043], [-0.286, 0.324, 17.217], [-2.638, 3.72, 17.378], [-0.591, 2.486, 18.93], [-4.348, 0.323, 19.111], [-5.517, 2.594, 19.674], [-1.796, 0.436, 19.813], [-7.418, 3.737, 21.288], [-3.635, 1.61, 21.451], [-6.288, 1.461, 22.049], [-2.507, 3.694, 22.217], [-0.574, 2.632, 23.691], [-4.411, 0.476, 23.826], [-5.575, 2.747, 24.391], [-1.78, 0.58, 24.575]]}}, {"contact_face": "(130)", "contact_strains_percent": [-1.9, -3.6], "area_angstrom2": 32.9, "formula": "C120H12Ga20", "electron_barrier_eV": 4.82, "hole_barrier_eV": 0.47, "interface_energy_J_per_m2": -0.27, "k_mesh": [6, 4, 1], "largest_force_eV_per_angstrom": 0.266, "relaxation_settled": true, "thickest_mixed_layer_angstrom": 0.0, "contact_atoms": 20, "contact_atoms_over_3.6_angstrom_from_the_semiconductors": 20, "structure_from_the_learned_potential": {"lattice_angstrom": [[0.0, 4.361, 0.0], [-7.553, 0.0, 0.0], [-3.391, 1.695, 36.913]], "species": ["Ga", "Ga", "Ga", "Ga", "Ga", "H", "H", "H", "H", "H", "H", "C", "C", "C", "C", "C", "C", "C", "C", "C", "C", "C", "C", "C", "C", "C", "C", "C", "C", "C", "C", "C", "C", "C", "C", "C", "C", "C", "C", "C", "C", "C", "C", "C", "C", "C", "C", "C", "C", "C", "C", "C", "C", "C", "C", "C", "C", "C", "C", "C", "C", "C", "C", "C", "C", "C", "C", "C", "C", "C", "C", "C", "C", "C", "C", "C", "C", "C", "C", "C", "C", "C", "C", "C", "C", "C", "C", "C", "C", "C", "C", "C", "C", "C", "C", "C", "C", "C", "C", "C", "C", "C", "C", "C", "C", "C", "C", "C", "C", "C", "C", "C", "C", "C", "C", "C", "C", "C", "C", "C", "C", "C", "C", "C", "C", "C", "C", "C", "C", "C", "C", "H", "H", "H", "H", "H", "H", "Ga", "Ga", "Ga", "Ga", "Ga", "Ga", "Ga", "Ga", "Ga", "Ga", "Ga", "Ga", "Ga", "Ga", "Ga"], "cartesian_positions_angstrom": [[-1.208, -0.808, -16.445], [-4.107, 3.413, -15.061], [-6.551, -0.288, -15.078], [-2.821, 1.243, -15.017], [-0.341, 1.793, -14.706], [-6.294, 2.19, -11.606], [-5.034, 4.366, -11.599], [0.002, 4.358, -11.599], [-3.775, 2.192, -11.602], [-2.517, 0.01, -11.605], [-1.256, 2.185, -11.596], [-6.294, 2.188, -10.505], [-7.553, 4.367, -10.499], [-5.037, 4.368, -10.498], [-3.778, 2.187, -10.501], [-2.516, 0.007, -10.504], [-1.259, 2.187, -10.497], [-7.552, 2.913, -10.017], [-2.519, 2.913, -10.018], [-6.296, 0.736, -10.016], [-1.258, 0.733, -10.015], [-5.037, 2.913, -10.016], [-3.775, 0.732, -10.018], [-7.555, 2.912, -8.47], [-3.777, 0.73, -8.473], [-5.033, 2.912, -8.47], [-6.292, 0.728, -8.469], [-1.257, 0.734, -8.47], [-2.517, 2.908, -8.472], [-6.294, 3.636, -7.958], [-7.55, 1.458, -7.958], [-1.262, 3.641, -7.958], [-2.519, 1.455, -7.956], [-5.034, 1.457, -7.957], [-3.773, 3.638, -7.957], [-6.291, 3.637, -6.418], [-1.256, 3.641, -6.417], [-5.036, 1.458, -6.417], [-7.552, 1.457, -6.418], [-3.777, 3.636, -6.417], [-2.516, 1.459, -6.416], [-1.256, 2.186, -5.904], [-5.034, 4.365, -5.903], [-3.776, 2.184, -5.903], [-6.294, 2.184, -5.903], [-2.519, 4.365, -5.906], [-7.549, 4.365, -5.902], [-5.03, 0.001, -4.363], [-1.26, 2.183, -4.364], [-6.294, 2.185, -4.364], [-3.779, 2.18, -4.365], [0.003, -0.0, -4.361], [-2.517, -0.001, -4.366], [-3.773, 0.73, -3.849], [-5.036, 2.908, -3.851], [-1.259, 0.728, -3.853], [-2.521, 2.907, -3.852], [-6.29, 0.73, -3.852], [-7.553, 2.907, -3.849], [-3.777, 0.727, -2.313], [-5.036, 2.907, -2.313], [-1.259, 0.727, -2.313], [-2.518, 2.907, -2.313], [-6.294, 0.727, -2.313], [-7.553, 2.907, -2.313], [-2.518, 1.454, -1.799], [-3.777, 3.634, -1.799], [0.0, 1.454, -1.799], [-1.259, 3.634, -1.799], [-5.036, 1.454, -1.799], [-6.294, 3.634, -1.799], [-2.518, 1.454, -0.257], [-3.777, 3.634, -0.257], [0.0, 1.454, -0.257], [-1.259, 3.634, -0.257], [-5.036, 1.454, -0.257], [-6.294, 3.634, -0.257], [-1.259, 2.18, 0.257], [-2.518, 4.361, 0.257], [-6.294, 2.18, 0.257], [0.0, 4.361, 0.257], [-3.777, 2.18, 0.257], [-5.036, 4.361, 0.257], [-1.259, 2.18, 1.799], [-2.518, 4.361, 1.799], [-6.294, 2.18, 1.799], [0.0, 4.361, 1.799], [-3.777, 2.18, 1.799], [-5.036, 4.361, 1.799], [0.0, 2.907, 2.313], [-1.259, 0.727, 2.313], [-5.036, 2.907, 2.313], [-6.294, 0.727, 2.313], [-2.518, 2.907, 2.313], [-3.777, 0.727, 2.313], [0.001, 2.909, 3.85], [-1.258, 0.727, 3.849], [-5.036, 2.907, 3.851], [-6.295, 0.727, 3.852], [-2.518, 2.908, 3.852], [-3.776, 0.729, 3.851], [-1.258, 3.635, 4.365], [-6.294, 3.635, 4.366], [-7.554, 1.456, 4.366], [-5.036, 1.453, 4.364], [-2.515, 1.453, 4.365], [-3.778, 3.636, 4.364], [-1.265, 3.637, 5.907], [-0.006, 1.458, 5.908], [-6.301, 3.635, 5.906], [-2.525, 1.46, 5.906], [-5.041, 1.456, 5.904], [-3.781, 3.638, 5.906], [-1.265, 2.183, 6.421], [-3.785, 2.184, 6.42], [-2.524, 0.005, 6.42], [-7.558, 4.364, 6.418], [-6.297, 2.181, 6.419], [-5.041, 4.363, 6.416], [-1.263, 2.186, 7.964], [-3.781, 2.182, 7.965], [-0.005, 0.007, 7.962], [-2.521, 4.362, 7.965], [-6.3, 2.187, 7.963], [-5.041, 0.003, 7.962], [-7.559, 2.914, 8.447], [-6.298, 0.734, 8.448], [-1.264, 0.732, 8.451], [-5.04, 2.911, 8.448], [-2.523, 2.909, 8.452], [-3.781, 0.728, 8.446], [-0.005, 2.908, 9.546], [-6.295, 0.736, 9.548], [-1.259, 0.725, 9.552], [-5.036, 2.916, 9.549], [-2.526, 2.912, 9.553], [-3.786, 0.731, 9.547], [-6.951, 3.851, 12.59], [-0.619, 1.711, 12.635], [-4.465, 4.094, 13.05], [-3.116, 1.822, 13.01], [-6.557, 0.899, 14.734], [-2.866, 3.455, 15.085], [-0.32, 3.06, 15.164], [-4.502, 0.834, 16.096], [-1.765, 1.178, 16.301], [-6.619, 3.802, 17.285], [-4.08, 2.942, 17.448], [-1.397, 0.956, 18.824], [-6.103, 1.55, 18.598], [-2.857, 3.126, 19.609], [-0.188, 3.212, 19.738]]}, "structure_relaxed_in_r2scan": {"lattice_angstrom": [[0.0, 4.361, 0.0], [-7.553, 0.0, 0.0], [-3.296, 1.981, 36.868]], "species": ["Ga", "Ga", "Ga", "Ga", "Ga", "H", "H", "H", "H", "H", "H", "C", "C", "C", "C", "C", "C", "C", "C", "C", "C", "C", "C", "C", "C", "C", "C", "C", "C", "C", "C", "C", "C", "C", "C", "C", "C", "C", "C", "C", "C", "C", "C", "C", "C", "C", "C", "C", "C", "C", "C", "C", "C", "C", "C", "C", "C", "C", "C", "C", "C", "C", "C", "C", "C", "C", "C", "C", "C", "C", "C", "C", "C", "C", "C", "C", "C", "C", "C", "C", "C", "C", "C", "C", "C", "C", "C", "C", "C", "C", "C", "C", "C", "C", "C", "C", "C", "C", "C", "C", "C", "C", "C", "C", "C", "C", "C", "C", "C", "C", "C", "C", "C", "C", "C", "C", "C", "C", "C", "C", "C", "C", "C", "C", "C", "C", "C", "C", "C", "C", "C", "H", "H", "H", "H", "H", "H", "Ga", "Ga", "Ga", "Ga", "Ga", "Ga", "Ga", "Ga", "Ga", "Ga", "Ga", "Ga", "Ga", "Ga", "Ga"], "cartesian_positions_angstrom": [[-1.047, -1.218, -16.614], [-4.079, 3.831, -14.803], [-6.604, -0.439, -14.756], [-2.837, 1.698, -14.877], [-0.332, 1.675, -14.584], [-6.289, 2.171, -11.615], [-5.035, 4.363, -11.618], [0.008, 4.356, -11.616], [-3.776, 2.183, -11.612], [-2.518, 0.01, -11.616], [-1.258, 2.184, -11.613], [-6.295, 2.179, -10.511], [-7.551, 4.362, -10.513], [-5.033, 4.361, -10.514], [-3.772, 2.184, -10.509], [-2.513, 0.001, -10.512], [-1.259, 2.182, -10.509], [-7.553, 2.91, -10.026], [-2.514, 2.911, -10.022], [-6.292, 0.724, -10.028], [-1.255, 0.728, -10.023], [-5.035, 2.908, -10.027], [-3.773, 0.728, -10.028], [-7.554, 2.908, -8.479], [-3.774, 0.728, -8.478], [-5.031, 2.908, -8.478], [-6.298, 0.725, -8.478], [-1.258, 0.726, -8.476], [-2.513, 2.91, -8.476], [-6.294, 3.631, -7.962], [-7.554, 1.455, -7.964], [-1.256, 3.635, -7.966], [-2.515, 1.458, -7.965], [-5.037, 1.452, -7.967], [-3.772, 3.635, -7.967], [-6.296, 3.633, -6.418], [-1.26, 3.636, -6.425], [-5.034, 1.45, -6.422], [-7.554, 1.454, -6.422], [-3.774, 3.635, -6.424], [-2.52, 1.453, -6.422], [-1.261, 2.182, -5.913], [-5.036, 4.356, -5.908], [-3.777, 2.182, -5.91], [-6.294, 2.18, -5.911], [-2.516, 4.361, -5.91], [-7.554, 4.361, -5.911], [-5.037, -0.003, -4.367], [-1.258, 2.183, -4.372], [-6.292, 2.18, -4.37], [-3.777, 2.179, -4.37], [0.002, -0.002, -4.37], [-2.517, 0.002, -4.369], [-3.778, 0.725, -3.854], [-5.034, 2.905, -3.855], [-1.256, 0.729, -3.857], [-2.518, 2.907, -3.856], [-6.294, 0.727, -3.856], [-7.552, 2.906, -3.856], [-3.777, 0.727, -2.313], [-5.036, 2.907, -2.313], [-1.259, 0.727, -2.313], [-2.518, 2.907, -2.313], [-6.294, 0.727, -2.313], [-7.553, 2.907, -2.313], [-2.518, 1.454, -1.799], [-3.777, 3.634, -1.799], [0.0, 1.454, -1.799], [-1.259, 3.634, -1.799], [-5.036, 1.454, -1.799], [-6.294, 3.634, -1.799], [-2.518, 1.454, -0.257], [-3.777, 3.634, -0.257], [0.0, 1.454, -0.257], [-1.259, 3.634, -0.257], [-5.036, 1.454, -0.257], [-6.294, 3.634, -0.257], [-1.259, 2.18, 0.257], [-2.518, 4.361, 0.257], [-6.294, 2.18, 0.257], [0.0, 4.361, 0.257], [-3.777, 2.18, 0.257], [-5.036, 4.361, 0.257], [-1.259, 2.18, 1.799], [-2.518, 4.361, 1.799], [-6.294, 2.18, 1.799], [0.0, 4.361, 1.799], [-3.777, 2.18, 1.799], [-5.036, 4.361, 1.799], [0.0, 2.907, 2.313], [-1.259, 0.727, 2.313], [-5.036, 2.907, 2.313], [-6.294, 0.727, 2.313], [-2.518, 2.907, 2.313], [-3.777, 0.727, 2.313], [-0.001, 2.908, 3.856], [-1.261, 0.726, 3.856], [-5.037, 2.909, 3.856], [-6.295, 0.728, 3.856], [-2.519, 2.905, 3.856], [-3.778, 0.726, 3.856], [-1.262, 3.634, 4.371], [-6.295, 3.636, 4.369], [-7.555, 1.454, 4.368], [-5.035, 1.456, 4.369], [-2.52, 1.453, 4.368], [-3.777, 3.634, 4.369], [-1.261, 3.634, 5.913], [-0.0, 1.451, 5.909], [-6.293, 3.632, 5.909], [-2.519, 1.453, 5.909], [-5.034, 1.454, 5.911], [-3.776, 3.635, 5.912], [-1.258, 2.179, 6.424], [-3.776, 2.181, 6.425], [-2.517, 0.002, 6.426], [-7.552, 4.358, 6.423], [-6.295, 2.178, 6.423], [-5.036, 4.361, 6.424], [-1.258, 2.177, 7.975], [-3.776, 2.178, 7.974], [0.001, 0.001, 7.972], [-2.515, 4.36, 7.974], [-6.292, 2.178, 7.972], [-5.036, -0.002, 7.975], [-7.552, 2.908, 8.461], [-6.294, 0.725, 8.461], [-1.257, 0.723, 8.46], [-5.034, 2.905, 8.463], [-2.517, 2.906, 8.462], [-3.775, 0.724, 8.461], [-0.002, 2.902, 9.564], [-6.297, 0.725, 9.564], [-1.254, 0.718, 9.564], [-5.031, 2.911, 9.565], [-2.516, 2.907, 9.565], [-3.775, 0.726, 9.565], [-7.085, 3.852, 12.584], [-0.797, 1.728, 12.637], [-4.568, 4.066, 12.903], [-3.319, 1.834, 12.757], [-6.567, 0.883, 14.723], [-2.885, 3.211, 14.972], [-0.331, 3.02, 15.306], [-4.291, 0.983, 15.789], [-1.605, 0.946, 16.447], [-6.601, 3.901, 17.396], [-4.083, 3.162, 17.425], [-1.284, 0.849, 18.948], [-6.053, 1.644, 18.656], [-2.827, 2.961, 19.634], [-0.173, 3.141, 19.974]]}}, {"contact_face": "(111)", "contact_strains_percent": [6.0, -1.1], "area_angstrom2": 27.4, "formula": "C100H10Ga16", "electron_barrier_eV": 4.82, "hole_barrier_eV": 0.48, "interface_energy_J_per_m2": -0.27, "k_mesh": [6, 4, 1], "largest_force_eV_per_angstrom": 0.111, "relaxation_settled": true, "thickest_mixed_layer_angstrom": 0.0, "contact_atoms": 16, "contact_atoms_over_3.6_angstrom_from_the_semiconductors": 16, "structure_from_the_learned_potential": {"lattice_angstrom": [[0.0, 4.361, 0.0], [-6.294, -2.18, 0.0], [-0.181, 0.363, 36.571]], "species": ["Ga", "Ga", "Ga", "Ga", "Ga", "H", "H", "H", "H", "H", "C", "C", "C", "C", "C", "C", "C", "C", "C", "C", "C", "C", "C", "C", "C", "C", "C", "C", "C", "C", "C", "C", "C", "C", "C", "C", "C", "C", "C", "C", "C", "C", "C", "C", "C", "C", "C", "C", "C", "C", "C", "C", "C", "C", "C", "C", "C", "C", "C", "C", "C", "C", "C", "C", "C", "C", "C", "C", "C", "C", "C", "C", "C", "C", "C", "C", "C", "C", "C", "C", "C", "C", "C", "C", "C", "C", "C", "C", "C", "C", "C", "C", "C", "C", "C", "C", "C", "C", "C", "C", "C", "C", "C", "C", "C", "C", "C", "C", "C", "C", "H", "H", "H", "H", "H", "Ga", "Ga", "Ga", "Ga", "Ga", "Ga", "Ga", "Ga", "Ga", "Ga", "Ga"], "cartesian_positions_angstrom": [[-2.275, 2.722, -16.878], [-4.661, 1.67, -16.578], [-4.259, -0.438, -15.215], [-0.51, 1.801, -14.74], [-1.781, -0.365, -14.538], [-3.767, 2.185, -11.61], [-1.255, 2.184, -11.604], [0.003, -0.002, -11.605], [-2.508, -0.004, -11.603], [-5.031, -0.002, -11.603], [-1.254, 2.18, -10.504], [-3.772, 2.182, -10.509], [0.006, 0.002, -10.505], [-2.512, 0.0, -10.502], [-5.032, 0.002, -10.502], [-2.513, 2.907, -10.02], [-5.029, -1.452, -10.022], [0.004, 2.909, -10.021], [-1.253, 0.728, -10.018], [-3.771, 0.729, -10.021], [-2.517, 2.908, -8.474], [0.001, 2.907, -8.476], [-5.032, -1.452, -8.477], [-3.774, 0.729, -8.477], [-1.256, 0.727, -8.474], [-5.034, 1.455, -7.966], [0.004, 1.454, -7.961], [-1.258, 3.634, -7.962], [-2.515, 1.453, -7.96], [-3.775, -0.724, -7.962], [-1.253, 3.631, -6.42], [-5.031, 1.453, -6.422], [-3.77, -0.727, -6.421], [0.005, 1.453, -6.418], [-2.513, 1.454, -6.417], [-3.772, 2.181, -5.907], [0.005, 4.359, -5.905], [-2.51, -0.001, -5.907], [-1.253, 2.179, -5.906], [-5.029, -0.001, -5.908], [-2.52, -0.004, -4.367], [-3.777, 2.181, -4.368], [-1.263, 2.179, -4.369], [-6.296, -2.183, -4.364], [-5.038, -0.001, -4.368], [-5.036, -1.454, -3.854], [-2.519, 2.904, -3.852], [-3.778, 0.726, -3.856], [-0.004, 2.902, -3.854], [-1.262, 0.726, -3.855], [-5.036, -1.454, -2.313], [-2.518, 2.907, -2.313], [-3.777, 0.727, -2.313], [0.0, 2.907, -2.313], [-1.259, 0.727, -2.313], [-3.777, -0.727, -1.799], [-1.259, 3.634, -1.799], [-2.518, 1.454, -1.799], [-5.036, 1.454, -1.799], [0.0, 1.454, -1.799], [-3.777, -0.727, -0.257], [-1.259, 3.634, -0.257], [-2.518, 1.454, -0.257], [-5.036, 1.454, -0.257], [0.0, 1.454, -0.257], [-2.518, 0.0, 0.257], [0.0, 4.361, 0.257], [-1.259, 2.18, 0.257], [-3.777, 2.18, 0.257], [-5.036, 0.0, 0.257], [-2.518, 0.0, 1.799], [0.0, 4.361, 1.799], [-1.259, 2.18, 1.799], [-3.777, 2.18, 1.799], [-5.036, 0.0, 1.799], [-1.259, 0.727, 2.313], [-5.036, -1.454, 2.313], [0.0, 2.907, 2.313], [-2.518, 2.907, 2.313], [-3.777, 0.727, 2.313], [-1.256, 0.725, 3.855], [-5.032, -1.456, 3.854], [0.002, 2.908, 3.854], [-2.515, 2.906, 3.854], [-3.772, 0.725, 3.854], [0.004, 1.454, 4.365], [-3.774, -0.729, 4.367], [-1.257, 3.633, 4.368], [-5.031, 1.451, 4.367], [-2.515, 1.453, 4.366], [-2.513, 1.452, 5.905], [-6.294, -0.725, 5.906], [-3.775, -0.727, 5.907], [-1.26, 3.633, 5.908], [-5.032, 1.454, 5.908], [-1.258, 2.18, 6.424], [-2.518, 0.0, 6.422], [-3.771, 2.179, 6.418], [0.0, 0.001, 6.417], [-5.033, -0.0, 6.421], [-5.032, -0.001, 7.967], [-2.512, -0.001, 7.969], [-1.256, 2.18, 7.97], [-6.292, 2.178, 7.963], [-3.77, 2.182, 7.966], [-1.254, 0.726, 8.458], [-2.513, 2.908, 8.462], [-5.033, -1.456, 8.447], [-3.772, 0.727, 8.451], [-6.291, 0.726, 8.451], [-1.255, 0.727, 9.558], [-2.515, 2.906, 9.563], [-5.033, -1.451, 9.547], [-6.284, 0.729, 9.55], [-3.77, 0.72, 9.552], [-5.004, -0.442, 12.511], [0.019, 3.93, 12.713], [-2.528, -0.378, 13.179], [-2.088, 1.872, 14.529], [-5.98, -1.297, 15.07], [-4.493, 0.848, 14.841], [-3.537, 3.141, 16.431], [-1.068, 2.062, 17.05], [-5.865, 1.851, 17.48], [-3.378, 0.813, 18.08], [-0.954, 0.856, 19.469]]}, "structure_relaxed_in_r2scan": {"lattice_angstrom": [[0.0, 4.361, 0.0], [-6.294, -2.18, 0.0], [-0.278, 0.452, 36.541]], "species": ["Ga", "Ga", "Ga", "Ga", "Ga", "H", "H", "H", "H", "H", "C", "C", "C", "C", "C", "C", "C", "C", "C", "C", "C", "C", "C", "C", "C", "C", "C", "C", "C", "C", "C", "C", "C", "C", "C", "C", "C", "C", "C", "C", "C", "C", "C", "C", "C", "C", "C", "C", "C", "C", "C", "C", "C", "C", "C", "C", "C", "C", "C", "C", "C", "C", "C", "C", "C", "C", "C", "C", "C", "C", "C", "C", "C", "C", "C", "C", "C", "C", "C", "C", "C", "C", "C", "C", "C", "C", "C", "C", "C", "C", "C", "C", "C", "C", "C", "C", "C", "C", "C", "C", "C", "C", "C", "C", "C", "C", "C", "C", "C", "C", "H", "H", "H", "H", "H", "Ga", "Ga", "Ga", "Ga", "Ga", "Ga", "Ga", "Ga", "Ga", "Ga", "Ga"], "cartesian_positions_angstrom": [[-2.287, 2.716, -16.804], [-4.656, 1.703, -16.536], [-4.3, -0.359, -15.108], [-0.497, 1.777, -14.67], [-1.812, -0.401, -14.482], [-3.775, 2.185, -11.623], [-1.256, 2.184, -11.617], [-0.001, 0.002, -11.619], [-2.513, 0.003, -11.62], [-5.03, 0.002, -11.618], [-1.257, 2.184, -10.514], [-3.774, 2.185, -10.52], [0.002, 0.001, -10.516], [-2.514, 0.003, -10.515], [-5.032, 0.002, -10.515], [-2.516, 2.911, -10.028], [-5.034, -1.452, -10.03], [0.003, 2.909, -10.029], [-1.254, 0.73, -10.028], [-3.773, 0.731, -10.031], [-2.517, 2.907, -8.478], [0.0, 2.908, -8.48], [-5.034, -1.454, -8.481], [-3.776, 0.727, -8.481], [-1.257, 0.728, -8.478], [-5.035, 1.454, -7.968], [0.003, 1.455, -7.967], [-1.258, 3.635, -7.968], [-2.517, 1.453, -7.967], [-3.776, -0.726, -7.969], [-1.255, 3.634, -6.425], [-5.033, 1.454, -6.424], [-3.774, -0.729, -6.426], [0.003, 1.455, -6.423], [-2.515, 1.453, -6.423], [-3.774, 2.18, -5.908], [0.003, 4.362, -5.909], [-2.516, -0.002, -5.912], [-1.257, 2.181, -5.91], [-5.031, 0.0, -5.91], [-2.518, -0.002, -4.369], [-3.778, 2.18, -4.366], [-1.257, 2.182, -4.368], [-6.293, -2.181, -4.367], [-5.036, -0.001, -4.368], [-5.036, -1.453, -3.853], [-2.518, 2.905, -3.854], [-3.776, 0.726, -3.855], [0.002, 2.907, -3.854], [-1.259, 0.727, -3.856], [-5.036, -1.454, -2.313], [-2.518, 2.907, -2.313], [-3.777, 0.727, -2.313], [0.0, 2.907, -2.313], [-1.259, 0.727, -2.313], [-3.777, -0.727, -1.799], [-1.259, 3.634, -1.799], [-2.518, 1.454, -1.799], [-5.036, 1.454, -1.799], [0.0, 1.454, -1.799], [-3.777, -0.727, -0.257], [-1.259, 3.634, -0.257], [-2.518, 1.454, -0.257], [-5.036, 1.454, -0.257], [0.0, 1.454, -0.257], [-2.518, 0.0, 0.257], [0.0, 4.361, 0.257], [-1.259, 2.18, 0.257], [-3.777, 2.18, 0.257], [-5.036, 0.0, 0.257], [-2.518, 0.0, 1.799], [0.0, 4.361, 1.799], [-1.259, 2.18, 1.799], [-3.777, 2.18, 1.799], [-5.036, 0.0, 1.799], [-1.259, 0.727, 2.313], [-5.036, -1.454, 2.313], [0.0, 2.907, 2.313], [-2.518, 2.907, 2.313], [-3.777, 0.727, 2.313], [-1.257, 0.727, 3.855], [-5.035, -1.455, 3.854], [0.002, 2.907, 3.854], [-2.517, 2.906, 3.856], [-3.775, 0.726, 3.855], [0.002, 1.455, 4.369], [-3.777, -0.728, 4.369], [-1.257, 3.634, 4.368], [-5.034, 1.453, 4.368], [-2.516, 1.453, 4.369], [-2.518, 1.453, 5.912], [-6.293, -0.727, 5.911], [-3.778, -0.73, 5.912], [-1.26, 3.632, 5.912], [-5.038, 1.452, 5.911], [-1.258, 2.178, 6.425], [-2.519, -0.001, 6.425], [-3.778, 2.177, 6.424], [-0.001, 0.0, 6.424], [-5.035, -0.0, 6.424], [-5.035, -0.001, 7.973], [-2.516, -0.002, 7.976], [-1.258, 2.179, 7.975], [-6.294, 2.178, 7.973], [-3.777, 2.18, 7.974], [-1.257, 0.725, 8.464], [-2.518, 2.905, 8.464], [-5.036, -1.454, 8.459], [-3.776, 0.725, 8.46], [-6.294, 0.726, 8.46], [-1.257, 0.725, 9.567], [-2.518, 2.908, 9.567], [-5.037, -1.454, 9.562], [-6.294, 0.723, 9.562], [-3.775, 0.726, 9.564], [-4.918, -0.434, 12.424], [0.061, 3.928, 12.612], [-2.431, -0.479, 13.047], [-2.064, 1.82, 14.477], [-5.969, -1.322, 15.074], [-4.435, 0.808, 14.744], [-3.53, 3.142, 16.366], [-1.087, 2.097, 17.014], [-5.907, 1.875, 17.471], [-3.465, 0.836, 18.116], [-1.027, 0.935, 19.412]]}}], "notes_on_the_results": {"notes": ["at hole barriers under 0.59 eV the Fermi level is inside r²SCAN's own valence band, whose holes may hold the barrier up"]}, "run_times": ["structure search with the learned potential PET-MAD, 6 runs (119 to 172 atoms): 733 to 1,415 s each on 16 vCPUs (AMD EPYC, Intel Xeon).", "r²SCAN relaxation in our DFT code, 4 runs (126 to 172 atoms): 146 to 581 s each on 16 vCPUs (AMD EPYC).", "r²SCAN single point in our DFT code, 4 runs (126 to 172 atoms): 166 to 368 s each on 16 vCPUs (AMD EPYC)."]}